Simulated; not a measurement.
{"series": "Capture at the levels of La_Al in α-Al₂O₃", "what_changes": "the charge", "about": "These values are gathered from the members' own records, and the series may have further members that aren't given here. A pair of members is compared in the methods that have both. The methods disagree on it if two put it in opposite orders, each by more than any stated margin, and it's otherwise too close to tell if one is within that margin. Signs are counted likewise. A percentage is null where the mean size is within the margin. Agreement between methods doesn't show that they're right.", "quantities": [{"quantity": "the level above the valence band, in eV", "methods_and_checks": ["DFT, in supercells of 120 to 224 sites, with the screened hybrid HSE06, r²SCAN with 1/ε∞ of exact exchange (DD-r²SCAN), the middle-range hybrid HISS and plain r²SCAN. Each has its own band edges and its own curves, along the line between the two charges' minima. A small v is a vacancy. HSE06's levels passed their lab check, missing 55 measured ones, mostly in Si, Ge and GaN, by 0.13 eV on average (10% of the gap), while HISS's and r²SCAN's failed it. HSE06's differences within a host missed by 0.14 eV, nearly their own mean size, its only three in oxides were about 0.4 eV too shallow, and no gate oxide or silicon nitride was checked."], "members": [{"member": "(+2/+1)", "note": "Its own record has further notes. It's outside the gap in r²SCAN.", "HSE06": 0.38, "DD-r²SCAN": 1.38, "HISS": 0.83}, {"member": "(+1/0)", "note": "Its own record has further notes.", "HSE06": 0.79, "DD-r²SCAN": 1.74, "HISS": 1.21, "r²SCAN": 0.3}]}, {"quantity": "the mean of the two charges' relaxation energies, in eV", "methods_and_checks": ["DFT, in supercells of 120 to 224 sites, with the screened hybrid HSE06, r²SCAN with 1/ε∞ of exact exchange (DD-r²SCAN), the middle-range hybrid HISS and plain r²SCAN. Each has its own band edges and its own curves, along the line between the two charges' minima. A small v is a vacancy. These missed their lab check: 20 in HSE06, mostly in GaN, were too large by 0.17 eV on average (53% of their mean), as an offset and not a factor, though changes within a host were good to 28%."], "members": [{"member": "(+2/+1)", "note": "Its own record has further notes.", "HSE06": 1.21, "DD-r²SCAN": 1.65, "HISS": 1.63, "r²SCAN": 0.57}, {"member": "(+1/0)", "note": "Its own record has further notes. r²SCAN's rests on an extended curve.", "HSE06": 1.28, "DD-r²SCAN": 1.63, "HISS": 1.61, "r²SCAN": 0.66}], "agreement": {"margin": 0.03, "all methods": {"on_each_member's_sign": {"disagree": 0}, "on_each_pair's_order": {"agree": 0, "disagree": 0}}, "DD-r²SCAN against HSE06": {"on_each_member's_sign": {"disagree": 0}, "on_each_pair's_order": {"agree": 0, "disagree": 0}, "mean_difference": 0.395, "mean_absolute_difference_as_percent_of_the_mean_size": 31.7, "mean_absolute_difference_in_changes_between_members_as_percent_of_their_mean_size": 128.6}, "HISS against HSE06": {"on_each_member's_sign": {"disagree": 0}, "on_each_pair's_order": {"agree": 0, "disagree": 0}, "mean_difference": 0.375, "mean_absolute_difference_as_percent_of_the_mean_size": 30.1, "mean_absolute_difference_in_changes_between_members_as_percent_of_their_mean_size": 128.6}, "r²SCAN against HSE06": {"on_each_member's_sign": {"disagree": 0}, "on_each_pair's_order": {"disagree": 0}, "mean_difference": -0.63, "mean_absolute_difference_as_percent_of_the_mean_size": 50.6, "mean_absolute_difference_in_changes_between_members_as_percent_of_their_mean_size": 28.6}}}, {"quantity": "the classical barrier to capturing a hole, in eV, where the level is in the gap and the curves give one under 2.5", "methods_and_checks": ["DFT, in supercells of 120 to 224 sites, with the screened hybrid HSE06, r²SCAN with 1/ε∞ of exact exchange (DD-r²SCAN), the middle-range hybrid HISS and plain r²SCAN. Each has its own band edges and its own curves, along the line between the two charges' minima. A small v is a vacancy. These missed their lab check: half of 16 in HSE06 were 0.12 to 2.3 eV where the measured activation energy is under 0.09, so a high one doesn't show that the real capture is slow."], "members": [{"member": "(+2/+1)", "note": "Its own record has further notes. DD-r²SCAN's and HISS's rest on an extended curve. In HSE06 the carrier moves to other atoms on the way to the valence band, and the curves follow it.", "DD-r²SCAN": 0.0, "HISS": 0.09}, {"member": "(+1/0)", "note": "Its own record has further notes. HSE06's, DD-r²SCAN's, HISS's and r²SCAN's rest on an extended curve.", "HSE06": 0.02, "DD-r²SCAN": 0.02, "HISS": 0.01, "r²SCAN": 0.04}]}]}